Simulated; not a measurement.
{"formula": "KVO2(SO4)", "space_group": "P2_12_12_1", "property": "second-order optical susceptibility", "method": {"name": "r²SCAN perturbation theory to third order, for the electrons at low frequency with the ions held", "program": "The DFT code, with our own scripts for the figures over directions", "known_error": "In our tests on 17 crystals with gaps over 1.5 eV in r²SCAN, a main entry was typically 15% from the one measured with infrared light and at worst 3 times it, in NaNO₂, and small entries were far rougher."}, "notes": ["The response has local fields but no excitons, and keeps r²SCAN's own gap, which is about 2.0 eV on its k-mesh, though a mesh can miss the band edges.", "d is half of χ⁽²⁾, in Voigt's notation with x, y and z along a, b and c. Symmetry, and Kleinman's at low frequency, gives the entries that aren't listed, and all change sign in the inverted crystal.", "A powder's d is Kurtz and Perry's root mean square over orientations, which ignores phase matching. The largest d is a size, without its sign.", "Miller's ratio is the powder's d over the cube of the mean linear susceptibility.", "The remaining notes are on the crystal's structure and ground state.", "In our tests on thirteen oxides of pentavalent V, the gap in r²SCAN was from 13% narrower than the measured one to 30% wider, and more often wider."], "structure": {"cell": {"a": 5.437, "b": 8.322, "c": 11.09}, "sites": [["K", "4a", 0.0286, 0.1911, 0.1388], ["V", "4a", 0.034, 0.6545, 0.9382], ["S", "4a", 0.0343, 0.0509, 0.7892], ["O", "4a", 0.0103, 0.9897, 0.4935], ["O", "4a", 0.0124, 0.1484, 0.8964], ["O", "4a", 0.1138, 0.8869, 0.8105], ["O", "4a", 0.1639, 0.2895, 0.49], ["O", "4a", 0.2, 0.5576, 0.7852], ["O", "4a", 0.2111, 0.1268, 0.6984]], "relaxed_in": "r²SCAN", "starting_structure": "a calculated one from the Materials Project"}, "values": {"powder_d_pm_per_V": 0.68, "largest_d_with_pump_and_harmonic_polarised_alike_pm_per_V": 0.92, "light_polarised_for_that_d": "at θ = 55° from z and φ = 45° from x", "d_pm_per_V": {"d14": -0.8}, "refractive_indices_for_light_polarised": {"along a": 1.865, "along b": 1.711, "along c": 1.749}, "miller_ratio_pm_per_V": 0.068}, "ground_state": {"method": "r²SCAN", "program": "dft", "energy_above_hull_meV_per_atom": 0, "magnetic_order": "none"}, "run_times": {"this_property": ["r²SCAN DFPT Raman tensors and χ⁽²⁾ with their ground state (36 atoms, 30 k-points, 72-point k-mesh for the density and further k-points of its own for the field's response): 16 min on 16 vCPUs (Intel Xeon)."]}}